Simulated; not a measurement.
{"formula": "MgV2O2(PO4)2", "space_group": "P1", "property": "effective masses", "method": {"name": "r²SCAN+U without spin–orbit coupling or phonons, as the bare bands' conductivity masses, averaged over each edge's carriers at 300 K", "program": "The DFT code and BoltzTraP2 26.3.1"}, "notes": ["A carrier's mass is the harmonic mean over directions.", "The distance to the next band is the least at one k-point, among the states within 0.1 eV of the edge.", "A density-of-states mass is that of one band with both spins which would hold as many carriers.", "The moments are held in their order, which a real crystal may have lost at 300 K. Another order, even of nearly the same energy, can halve or double a heavy mass.", "Values are capped at 50 mₑ. A heavier mass is only rough, and the interpolation's noise can make it far too light.", "These masses can depend strongly on the U, and with the same U two codes differed by a quarter in one of our tests. Real carriers in such a crystal may hop as small polarons, which are left out.", "Coordinates of k are in the reciprocal axes of the conventional cell.", "The remaining notes are on the crystal's structure and ground state.", "r²SCAN+U can choose the wrong magnetic order, or give one to a crystal that really has none.", "A U can give moments to a compound with one d electron that really has none, as it does the metal SrVO₃, and VO₂, whose ions really pair."], "caution": "Some of these results are doubtful; see the notes after them.", "structure": {"cell": {"a": 5.191, "b": 5.318, "c": 6.967, "alpha": 107.39, "beta": 107.39, "gamma": 97.47}, "sites": [["Mg", "1a", 0, 0, 0], ["V", "1a", 0.7465, 0.3701, 0.7959], ["V", "1a", 0.7431, 0.4009, 0.308], ["P", "1a", 0.08, 0.0162, 0.5346], ["P", "1a", 0.4232, 0.7467, 0.0335], ["O", "1a", 0.0549, 0.7128, 0.4342], ["O", "1a", 0.1155, 0.6382, 0.8826], ["O", "1a", 0.3809, 0.1558, 0.6813], ["O", "1a", 0.4276, 0.0519, 0.1293], ["O", "1a", 0.4903, 0.6052, 0.1947], ["O", "1a", 0.6312, 0.7173, 0.9126], ["O", "1a", 0.6759, 0.4284, 0.5303], ["O", "1a", 0.8449, 0.3234, 0.0402], ["O", "1a", 0.906, 0.0606, 0.6851], ["O", "1a", 0.985, 0.1319, 0.353]], "relaxed_in": "r²SCAN+U (U = 1 eV on V)", "starting_structure": "a calculated one from the Materials Project"}, "values": {"electron_mass_mₑ": 5.4, "electron_masses_by_direction_mₑ": {"at 5° from c": 2.2, "at 19° from the normal to the bc plane": 14, "at 20° from [1−10]": 36}, "electron_density_of_states_mass_mₑ": 4.6, "effective_density_of_conduction_states_at_300_K_per_cm3": 2.5e+20, "conduction_bottom_at": "zone-boundary point k = (0, 0.5, 0)", "distance_to_the_next_conduction_band_of_its_spin_eV": 0.01, "distance_to_the_conduction_bottom_of_the_other_spin_eV": 0.83, "hole_mass_mₑ": 6.4, "hole_masses_by_direction_mₑ": {"along b": 2.4, "at 11° from the normal to the bc plane": 38, "at 21° from [10−1]": "over 50"}, "hole_density_of_states_mass_mₑ": 7.2, "effective_density_of_valence_states_at_300_K_per_cm3": 4.9e+20, "valence_top_at": "near k = (0.46, 0.48, −0.58)", "distance_to_the_next_valence_band_of_its_spin_eV": 0.11, "distance_to_the_valence_top_of_the_other_spin_eV": 1.33}, "ground_state": {"method": "r²SCAN+U", "program": "dft", "energy_above_hull_meV_per_atom": 33, "magnetic_order": "ferromagnetic", "kind_of_order_is_decided_in_this_method": false}, "notes_on_the_results": {"notes": ["Holes, whose edge lies at a point near k = (0.46, 0.48, −0.58): 2.38 mₑ along b, 38.3 at 11° from the normal to the bc plane and 53 at 21° from [10−1], with a harmonic mean of 6.44. Their density-of-states mass, that of one band with both spins which would hold as many carriers as all their valleys do, is 7.20 mₑ. At the edge's own wavevector, the next band of its spin lies 0.20 eV lower. Among the states within 0.1 eV of the edge, that vertical distance falls to about 0.11 eV. The other spin's edge lies about 1.33 eV lower.", "The gap of these bands, 0.98 eV, is well under HSE06's, 2.50, but HSE06 can overstate the gaps of such compounds, so either may be the nearer.", "The remaining notes are on the crystal's structure and ground state.", "The crystal lies 33 meV per atom above another structure of this formula, one built by analogy with a form of NiV₂P₂O₁₀, in space group P2_1/c.", "The magnetic order is undecided, since the lowest states are too close to rank with confidence.", "The gap depends on the order: in r²SCAN+U and on the same k-points, another state, with opposed spins and no net moment, has a gap that is 0.18 eV wider."], "on_the_method": {"known_error": "We have no test on magnets or on bands as narrow as its electrons' and holes', whose masses depend strongly on the functional and the U, and whose real carriers often hop as small polarons."}}, "run_times": {"this_property": ["r²SCAN+U single point with band energies, 6 runs (15 atoms, 288 k-points, spin-polarised): from 31 s (bands at 1 k-point) to 71 s (bands at 320 k-points) on 16 vCPUs (AMD EPYC), summing to 5.4 min.", "BoltzTraP2, band interpolation and Boltzmann transport (15 atoms, 4 bands, 706 irreducible k-points): 14 s on 4 vCPUs (Intel Xeon).", "Together these used 87 vCPU-minutes."]}}